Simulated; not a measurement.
{"formula": "CsIn3F10", "space_group": "Pmma", "property": "electronic permittivity and Born charges", "method": {"name": "HSE06 perturbation theory, with the ions held, on the structure from r²SCAN", "program": "dft", "known_error": "In our tests of HSE06 on 19 crystals without moments, the electronic permittivity was typically 2% from the measured one, and at worst 35% too low."}, "notes": ["The indices and the reflectance, at normal incidence, hold well below the gap and above the vibrations, and the polarisability is by Clausius and Mossotti's relation. A single permittivity is a mean over directions, and the single index and the reflectance follow from the mean electronic permittivity. The principal indices are listed lowest first, and the birefringence is their spread.", "Tensors have x along a and y in the plane of a and b, and a Born tensor is that of the atom at its site's listed position, with a row for each direction of the field. An element's sites are numbered in the structure's order.", "The structure's stability wasn't tested in HSE06.", "The remaining notes are on the crystal's structure and ground state.", "The gap of a halide in r²SCAN is typically 25 to 35% too narrow, by our tests."], "values": {"electronic_permittivity": 2.25, "refractive_index": 1.5, "principal_refractive_indices": [1.492, 1.499, 1.51], "birefringence": 0.018, "reflectance_below_the_gap": 0.04, "electronic_polarisability_Å3_per_formula_unit": 15.2, "electronic_permittivity_tensor": [[2.22, 0, 0], [0, 2.28, 0], [0, 0, 2.25]], "born_charges_e": [{"site": "Cs", "mean": 1.34, "tensor": [[1.34, 0, 0], [0, 1.21, 0], [0, 0, 1.47]]}, {"site": "In1", "mean": 3.3, "tensor": [[3.29, 0, 0.18], [0, 3.34, 0], [-0.19, 0, 3.28]]}, {"site": "In2", "mean": 3.42, "tensor": [[3.25, 0, -0.18], [0, 3.6, 0], [0.06, 0, 3.42]]}, {"site": "F1", "mean": -1.12, "tensor": [[-0.66, 0, 0.02], [0, -1.89, 0], [-0.01, 0, -0.82]]}, {"site": "F2", "mean": -1.14, "tensor": [[-1.89, 0, 0], [0, -0.77, 0], [0, 0, -0.75]]}, {"site": "F3", "mean": -1.16, "tensor": [[-0.85, 0, -0.03], [0, -1.46, 0], [-0.07, 0, -1.17]]}, {"site": "F4", "mean": -1.15, "tensor": [[-1.89, 0, 0], [0, -0.75, -0.05], [0, -0.04, -0.82]]}, {"site": "F5", "mean": -1.15, "tensor": [[-0.77, 0.05, -0.05], [0.06, -1.17, -0.38], [-0.02, -0.4, -1.51]]}]}, "structure": {"cell": {"a": 8.142, "b": 7.778, "c": 6.822}, "sites": [["Cs", "2e", 0.25, 0, 0.0219], ["In", "2b", 0, 0.5, 0], ["In", "4h", 0, 0.2302, 0.5], ["F", "2d", 0, 0.5, 0.5], ["F", "2f", 0.25, 0.5, 0.075], ["F", "4i", 0.0286, 0, 0.6737], ["F", "4k", 0.25, 0.2207, 0.4334], ["F", "8l", 0.0445, 0.3023, 0.8032]], "relaxed_in": "r²SCAN", "starting_structure": "a calculated one from the Materials Cloud three-dimensional crystals database, as copied in the data set Massive Atomic Diversity"}, "ground_state": {"method": "r²SCAN", "program": "dft", "energy_above_hull_meV_per_atom": 0, "magnetic_order": "none"}, "run_times": {"this_property": ["HSE06 single point (28 atoms, 8 k-points): 15 s on 16 vCPUs (AMD EPYC).", "HSE06 DFPT permittivity and Born charges with their ground state (28 atoms, 8 k-points, further k-points of its own for the field's response): 1.9 min on 16 vCPUs (AMD EPYC).", "Together these used 34 vCPU-minutes."]}}